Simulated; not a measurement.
{"formula": "TiV7O12", "space_group": "P1", "property": "relaxed structure and formation energy", "method": {"name": "r²SCAN+U (U = 1.4 eV on Ti and 1 eV on V)", "program": "dft", "known_error": "On oxides and halides with a U in our tests, it missed measured formation enthalpies by 0.03 eV per atom and volumes by 1% on average. Its competing phases and elements may have used any of our builds. Put on one zero, their energies agreed within 0.13 meV per atom in nine of ten, but about one magnetic run in fifty ended in another state."}, "notes": ["A learned potential took the relaxation's first steps, and DFT finished it. No distortion of lower symmetry was looked for, except any that an order of spins or orbitals brings, so the crystal may be unstable against one.", "The hull is built from a list of measured and predicted phases of these elements, in the same method. Most of those were relaxed by a learned potential and then loosely by DFT, which in a few left the potential's cell as it was.", "The energies of the metals with a U, and of O₂, F₂ and Cl₂, each have a shift that is fitted to measured formation enthalpies.", "A label such as V1 counts that element's sites, in the structure's order.", "The formation energy is relative to Ti's fitted energy, V's fitted energy and O₂'s fitted energy.", "Our list of phases has no other structure of this formula, so none was compared.", "In our tests on oxides, the gap in r²SCAN with a U missed measured ones by 0.5 eV on average, and was about as often too wide as too narrow.", "r²SCAN+U can choose the wrong magnetic order, or give one to a crystal that really has none."], "caution": "Some of these results are doubtful; see the notes after them.", "structure": {"cell": {"a": 5.021, "b": 5.482, "c": 7.461, "alpha": 96.56, "beta": 90, "gamma": 89.73}, "sites": [["Ti", "1a", -0.0074, 0.0037, -0.0022], ["V", "1a", -0.0054, 0.4114, 0.2979], ["V", "1a", 0.4973, 0.5171, 0.4896], ["V", "1a", 0.4956, 0.9069, 0.7904], ["V", "1a", 0.4953, 0.5067, 0.9921], ["V", "1a", 0.501, 0.9005, 0.3005], ["V", "1a", 0.9962, 0.0157, 0.4921], ["V", "1a", 0.9969, 0.4061, 0.7929], ["O", "1a", 0.1491, 0.3611, 0.5505], ["O", "1a", 0.1451, 0.0566, 0.2317], ["O", "1a", 0.1806, 0.7122, 0.8986], ["O", "1a", 0.3058, 0.2001, 0.8969], ["O", "1a", 0.3403, 0.8668, 0.5503], ["O", "1a", 0.3396, 0.5507, 0.2338], ["O", "1a", 0.6445, 0.5582, 0.7438], ["O", "1a", 0.6611, 0.8626, 0.043], ["O", "1a", 0.6918, 0.2111, 0.3935], ["O", "1a", 0.8144, 0.7117, 0.3956], ["O", "1a", 0.8499, 0.0586, 0.7451], ["O", "1a", 0.843, 0.3559, 0.0405]], "relaxed_in": "r²SCAN+U (U = 1.4 eV on Ti and 1 eV on V)", "before_relaxation": {"source": "a guess, made by putting other elements into another crystal's structure, and relaxing or resizing it with learned potentials", "space_group": "P1", "cell": {"a": 5.049, "b": 5.447, "c": 7.431, "alpha": 96.08, "beta": 90.06, "gamma": 90.06}, "sites": [["Ti", "1a", 0, 0, 0], ["V", "1a", 0.0047, 0.404, 0.2929], ["V", "1a", 0.4936, 0.5174, 0.4944], ["V", "1a", 0.4962, 0.9018, 0.7922], ["V", "1a", 0.4985, 0.5086, 0.9923], ["V", "1a", 0.5088, 0.9057, 0.299], ["V", "1a", 0.9875, 0.011, 0.4932], ["V", "1a", 0.9918, 0.3949, 0.7903], ["O", "1a", 0.1459, 0.362, 0.5505], ["O", "1a", 0.1491, 0.0453, 0.2345], ["O", "1a", 0.1841, 0.7125, 0.8973], ["O", "1a", 0.3019, 0.2044, 0.8941], ["O", "1a", 0.3358, 0.8684, 0.5432], ["O", "1a", 0.3461, 0.552, 0.2402], ["O", "1a", 0.6445, 0.5473, 0.7404], ["O", "1a", 0.6628, 0.8605, 0.0478], ["O", "1a", 0.6883, 0.2169, 0.3932], ["O", "1a", 0.8088, 0.7084, 0.4011], ["O", "1a", 0.8372, 0.047, 0.742], ["O", "1a", 0.8507, 0.3559, 0.0484]]}}, "values": {"formation_energy_eV_per_atom": -2.611, "energy_above_hull_meV_per_atom": 2, "band_gap_eV": 0.5, "density_g_per_cm3": 4.86, "volume_Å3_per_atom": 10.2, "magnetic_order": "antiferromagnetic", "kind_of_order_is_decided_in_this_method": true, "net_moment_μB_per_formula_unit": 0.0, "dimensions_of_bonding": 3, "is_polar": true, "nearest_neighbours_Å": {"Ti–O": 1.89, "V–O": 1.94}, "neighbours": {"Ti": "6 O at 1.89 to 2.10 Å [TiO₆ octahedron, uneven bonds, angles 78 to 102°]", "V1, V2, V3, V4, V6 and V7": "6 O at 1.94 to 2.12 Å [VO₆ octahedron, angles 78 to 102°]", "V5": "6 O at 2.01 to 2.09 Å [VO₆ octahedron, angles 83 to 98°]", "O1, O5, O6, O7, O9 and O10": "4 V at 1.94 to 2.09 Å", "O2, O3 and O8": "1 Ti at 1.89 to 1.93 Å and 3 V at 2.00 to 2.12 Å", "O4, O11 and O12": "3 V at 1.95 to 2.11 Å and 1 Ti at 2.06 to 2.10 Å"}, "shortest_distances_of_other_pairs_Å": {"V–V": 2.66, "Ti–V": 2.82}, "lowest_mixture_of_other_formulas": [{"formula": "V2O3", "space_group": "C2/c", "share_of_atoms": 0.75, "formation_energy_eV_per_atom": -2.517, "structure_is_from": "the Materials Project"}, {"formula": "TiVO3", "space_group": "R-3", "share_of_atoms": 0.25, "formation_energy_eV_per_atom": -2.905, "structure_is_from": "the Materials Project"}], "energy_above_that_mixture_meV_per_atom": 2}, "notes_on_the_results": {"notes": ["Through its 6 O, Ti shares a face with 1 V, edges with 3 V, and corners with 9 V. Through its 6 O, each V shares faces with 0 to 1 Ti and 0 to 1 V, edges with 0 to 2 Ti and 1 to 3 V, and corners with 0 to 4 Ti and 5 to 9 V (V–O–V 118 to 135°).", "The relaxed crystal is itself among the listed phases, one built by analogy with a form of Cr₇TiO₁₂.", "Against the structure on which the magnetic orders were first compared, the lowest one's relaxation strains the crystal by up to 1.1% and shifts atoms by up to 0.08 Å.", "Occupations of the d shells' natural orbitals, out of 1 for each spin, with U = 1.4 eV on Ti and 1 eV on V: Ti, 0.30, 0.29, 0.19, 0.17, 0.15 in both spins; V1, majority 0.96, 0.95, 0.27 × 2, 0.22 and minority 0.21, 0.19, 0.10, 0.08, 0.07; V2, majority 0.96, 0.92, 0.43, 0.24, 0.22 and minority 0.19 × 2, 0.09, 0.07 × 2; V3, majority 0.96, 0.95, 0.27, 0.24, 0.22 and minority 0.22, 0.20, 0.10, 0.08, 0.07. Other sites are left out.", "The electrons with a U may settle in several states, and this is the lowest that a search found in this cell.", "Whether the band gap is direct is left open, since the calculated cell, of 40 atoms, is nearly 4 copies of a smaller one, whose bands it folds together."]}, "run_times": {"relaxation_and_ground_state": ["The learned potential PET-OMat, first guess at the structure, which DFT may not use (20 atoms): 14 s on 4 vCPUs (AMD EPYC).", "r²SCAN+U single point, 61 runs: from 13 s (20 atoms, 54 k-points, spin-polarised) to 2.4 min (40 atoms, 96 k-points, spin-polarised) on 16 vCPUs (AMD EPYC), summing to 41 min.", "r²SCAN+U search for the lowest filling of the orbitals, 2 runs (spin-polarised, light settings): 58 s (40 atoms, 8 k-points) and 87 s (20 atoms, 12 k-points) on 4 vCPUs (AMD EPYC).", "r²SCAN+U relaxation, 10 runs (spin-polarised): from 2.5 min (20 atoms, 90 k-points, 14 steps) to 7.8 min (40 atoms, 54 k-points, 18 steps) on 16 vCPUs, summing to 46 min.", "r²SCAN+U single point with band energies, 2 runs (40 atoms, 96 k-points, spin-polarised): 2.0 min (bands at 90 k-points) and 3.5 min (bands at 180 k-points) on 16 vCPUs (AMD EPYC).", "Together these used 25 vCPU-hours."]}}